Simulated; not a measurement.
{"material": "AlN with C on 4.17% of the anion sites and O on 4.17% of the anion sites, stress-free", "wanted": "its permittivity, stiffness and piezoelectric constants", "series": ["AlN with n C on anion sites and n O on anion sites, in a cell of 48 formula units, stress-free: the number n changes", "Wurtzites with 2 C on anion sites and 2 O on anion sites, in a cell of 48 formula units, stress-free: the host changes"], "method": "Plane-wave PAW DFT in our DFT code, at 0 K, in a neutral periodic cell of 48 formula units, Al48C2N44O2, with a smooth cutoff centred at 570 eV (510 in HSE06). Structures were searched with the learned potential PET-MAD, and relaxed on the forces of r²SCAN+rVV10. Vacancies and guest anions are on the lowest sites that a search of the stress-free phase found. The cell's a and c are relaxed, and it keeps its hexagonal shape. Values in r²SCAN, PBEsol, LDA and HSE06 are each relaxed again in that functional, on its own lattice. Gaps are between the last filled and the first empty level on four k-points that include Γ, after a search for lower electronic states. Optical permittivities and Born charges are by perturbation theory, on k-points that our DFT code refines. The ions' harmonic response, the stiffness and the Berry phases are by finite differences on the k-point (¼, ¼, ¼), and in HSE06 on those four points.", "definitions": "Permittivities are relative and at fixed strain, stiffnesses are at fixed field, and piezoelectric constants are the proper ones. All are those of one domain, with no part from moving walls, hopping defects or a change of phase. Axis 3 is c, from a cation to the anion that it bonds along c, and the tensors are averaged about it. d33f = e33/C33 and e31f = e31 − e33·C13/C33 are a clamped film's, kt² = e33²/(e33² + ε₀·ε33·C33), and the sound speed is the longitudinal one at open circuit. The effective polar frequency is that at which one vibration with all the Born charges' strength would give the ions' part of the permittivity. The shifts are means along axis 3, for a field or a strain along it, and linearity is tested only there. Coordinations are Hoppe's effective ones.", "known_errors": ["Mean errors of r²SCAN+rVV10 against measurements at room temperature, with marks that were set beforehand: undoped wurtzites' stiffness, 5% on 15 values (mark 10%); undoped wurtzites' piezoelectric constants, 17% on 6 values (mark 20%); undoped wurtzites' static permittivity, 8% on 5 values (mark 15%); AlScN's stiffness, 5% on 14 values (mark 10%) and 8% on 6 changes with doping (mark 50%); AlScN's piezoelectric constants e, 10% on 11 values (mark 20%) and 22% on 2 changes with doping (mark 50%); AlScN's piezoelectric constants d, 13% on 7 values (mark 30%); d33 in wurtzite alloys other than AlScN, 57% on 4 values (mark 30%), which misses; their gain in d33, 37% on 6 changes with doping (mark 50%); AlN alloys' coupling, 36% on 7 values (mark 30%) and 65% on 2 changes with doping (mark 50%), which misses; AlN alloys' sound speed, 6% on 5 values (mark 7%) and 20% on 3 changes with doping (mark 50%); AlN alloys' static permittivity, 19% on 8 values (mark 20%); wurtzites' optical permittivity, 12% on 11 values (mark 10%) and 37% on 5 changes with doping (mark 50%), which misses.", "For AlN and its alloys alone, the sizes were off by these amounts: static permittivity −35 to +15% (9 values); constants e −13 to +24% (14 values); constants d −22 to +28% (9 values); coupling −4 to +94% (7 values); stiffness −16 to +14% (19 values); optical permittivity −6 to −3% (3 values).", "Most alloys' measured values are films' or resonators', and laboratories differ by up to about half, so that error may not all be the method's. Strained films, GaN's piezoelectric constants and hosts other than AlN, GaN and ZnO weren't checked against measurements.", "Against denser k-meshes, in three alloys, the semilocal permittivities, stiffnesses and e33 moved by 0.2% at most, and the shears' e by under 2%.", "In 8 polar cells VASP, along our DFT code's patterns of shifts, differed on average by 12.6% in the ions' part of ε33, 1.2% in e33 and 0.3% in C33.", "In 12 nitride alloys, the standard deviation between two or three quasi-random arrangements was 0 to 8% in e33, 1 to 12% in d33f and 0 to 5% in ε33."], "phases": {"wurtzite": {"static_permittivity_33": {"r²SCAN+rVV10": 9.6, "r²SCAN": 9.62, "PBEsol": 10.3, "LDA": 10.01, "HSE06": 9.61}, "static_permittivity_11": {"r²SCAN+rVV10": 7.96, "r²SCAN": 7.98, "PBEsol": 8.48, "LDA": 8.27, "HSE06": 7.94}, "optical_permittivity_33": {"r²SCAN+rVV10": 4.45, "r²SCAN": 4.43, "PBEsol": 4.85, "LDA": 4.75, "HSE06": 4.37}, "optical_permittivity_11": {"r²SCAN+rVV10": 4.24, "r²SCAN": 4.23, "PBEsol": 4.61, "LDA": 4.51, "HSE06": 4.18}, "e33_C_per_m2": {"r²SCAN+rVV10": 1.59, "r²SCAN": 1.54, "PBEsol": 1.68, "LDA": 1.75, "HSE06": 1.61}, "e31_C_per_m2": {"r²SCAN+rVV10": -0.6, "r²SCAN": -0.58, "PBEsol": -0.65, "LDA": -0.67, "HSE06": -0.61}, "e15_C_per_m2": {"r²SCAN+rVV10": -0.3, "r²SCAN": -0.29, "PBEsol": -0.33, "LDA": -0.35, "HSE06": -0.31}, "d33_pm_per_V": {"r²SCAN+rVV10": 5.7, "r²SCAN": 5.5, "PBEsol": 6.7, "LDA": 6.7, "HSE06": 5.9}, "d31_pm_per_V": {"r²SCAN+rVV10": -2.3, "r²SCAN": -2.2, "PBEsol": -2.7, "LDA": -2.7, "HSE06": -2.3}, "d15_pm_per_V": {"r²SCAN+rVV10": -2.5, "r²SCAN": -2.4, "PBEsol": -3.0, "LDA": -3.1, "HSE06": -2.6}, "d33f_pm_per_V": {"r²SCAN+rVV10": 4.36, "r²SCAN": 4.22, "PBEsol": 5.01, "LDA": 4.98, "HSE06": 4.46}, "e31f_C_per_m2": {"r²SCAN+rVV10": -1.07, "r²SCAN": -1.02, "PBEsol": -1.18, "LDA": -1.23, "HSE06": -1.1}, "thickness_coupling_kt2_percent": {"r²SCAN+rVV10": 7.6, "r²SCAN": 7.1, "PBEsol": 8.5, "LDA": 8.9, "HSE06": 7.8}, "C33_GPa": {"r²SCAN+rVV10": 365, "r²SCAN": 365, "PBEsol": 335, "LDA": 351, "HSE06": 362}, "C11_GPa": {"r²SCAN+rVV10": 398, "r²SCAN": 397, "PBEsol": 368, "LDA": 386, "HSE06": 396}, "C12_GPa": {"r²SCAN+rVV10": 139, "r²SCAN": 136, "PBEsol": 134, "LDA": 142, "HSE06": 139}, "C13_GPa": {"r²SCAN+rVV10": 107, "r²SCAN": 105, "PBEsol": 107, "LDA": 113, "HSE06": 109}, "C44_GPa": {"r²SCAN+rVV10": 120, "r²SCAN": 120, "PBEsol": 108, "LDA": 113, "HSE06": 120}, "sound_speed_along_c_km_per_s": {"r²SCAN+rVV10": 11.0, "r²SCAN": 10.99, "PBEsol": 10.64, "LDA": 10.78, "HSE06": 10.97}, "gap_eV": {"r²SCAN+rVV10": 4.09, "r²SCAN": 4.1, "PBEsol": 3.4, "LDA": 3.64, "HSE06": 4.78}, "lattice_constants_A": {"r²SCAN+rVV10": [3.111, 4.978], "r²SCAN": [3.114, 4.985], "PBEsol": [3.12, 4.988], "LDA": [3.096, 4.949], "HSE06": [3.112, 4.973]}, "what_explains_them_in_r²SCAN+rVV10": {"c_over_a": 1.6, "mean_u": 0.3821, "least_and_most_buckling_of_a_column_A": [0.55, 0.6], "volume_per_cation_site_A3": 20.86, "density_g_per_cm3": 3.262, "by_element": {"Al": {"coordination": 4.0, "bond_A": 1.892, "bader_charge_e": 2.5, "born_charge_11_33_e": [2.53, 2.69], "shift_against_N_pm_per_MV_per_cm": 0.21, "shift_against_N_pm_per_percent_of_strain": 0.94}, "N": {"coordination": 4.0, "bond_A": 1.89, "bader_charge_e": -2.5, "born_charge_11_33_e": [-2.54, -2.7]}, "O": {"coordination": 3.9, "bond_A": 1.949, "bader_charge_e": -1.8, "born_charge_11_33_e": [-2.38, -2.52], "shift_against_N_pm_per_MV_per_cm": -0.07, "shift_against_N_pm_per_percent_of_strain": 0.45}, "C": {"coordination": 4.0, "bond_A": 1.893, "bader_charge_e": -3.09, "born_charge_11_33_e": [-2.54, -2.72], "shift_against_N_pm_per_MV_per_cm": -0.07, "shift_against_N_pm_per_percent_of_strain": -0.88}}, "largest_shear_stress_that_the_held_shape_leaves_GPa": 0.3, "vacancies'_and_guest_anions'_sites": [{"what": "O", "bonded_sites": ["Al", "Al", "Al", "Al"]}, {"what": "C", "bonded_sites": ["Al", "Al", "Al", "Al"]}, {"what": "O", "bonded_sites": ["Al", "Al", "Al", "Al"]}, {"what": "C", "bonded_sites": ["Al", "Al", "Al", "Al"]}], "effective_polar_frequency_11_33_per_cm": [666, 601], "ions'_part_of_the_permittivity_33": {"linear": 5.15, "between fields of ±1 MV/cm": 5.14}, "with_the_ions_clamped": {"e33_C_per_m2": -0.42, "C33_GPa": 463}, "ions'_part_of_e33_C_per_m2": {"linear": 2.01, "between strains of ±0.5%": 2.01}}}}, "changes": {"from": "AlN, stress-free", "the wurtzite phase's static permittivity along c": {"r²SCAN+rVV10": 0.45, "r²SCAN": 0.45, "PBEsol": 0.51, "LDA": 0.48, "HSE06": 0.46, "methods_agree_on_the_sign": "yes"}, "the wurtzite phase's e33, in C/m²": {"r²SCAN+rVV10": 0.08, "r²SCAN": 0.08, "PBEsol": 0.09, "LDA": 0.11, "HSE06": 0.08, "methods_agree_on_the_sign": "yes"}, "the wurtzite phase's d33 with its plane clamped, in pm/V": {"r²SCAN+rVV10": 0.44, "r²SCAN": 0.41, "PBEsol": 0.53, "LDA": 0.55, "HSE06": 0.44, "methods_agree_on_the_sign": "yes"}, "the wurtzite phase's thickness coupling kt², in %": {"r²SCAN+rVV10": 0.8, "r²SCAN": 0.7, "PBEsol": 0.9, "LDA": 1.0, "HSE06": 0.7, "methods_agree_on_the_sign": "yes"}, "the wurtzite phase's C33, in GPa": {"r²SCAN+rVV10": -19, "r²SCAN": -19, "PBEsol": -19, "LDA": -20, "HSE06": -19, "methods_agree_on_the_sign": "yes"}}, "r²SCAN+rVV10_structure_of_the_wurtzite_phase": {"cell_A": [[9.333, 0.0, 0.0], [0.0, 10.776, 0.0], [0.0, 0.0, 9.957]], "fractional_positions": {"Al": "0.9999 0.0001 0.0003; 0.1666 0.2513 0.0001; 0.9999 0.1659 0.2502; 0.1665 0.4164 0.2510; 0.9996 0.0007 0.5010; 0.1654 0.2502 0.5011; 0.0004 0.1665 0.7510; 0.1672 0.4172 0.7476; 0.0014 0.4994 0.0004; 0.1666 0.7501 0.0001; 0.0002 0.6665 0.2495; 0.1653 0.9184 0.2509; 0.9986 0.5007 0.4997; 0.1642 0.7523 0.5014; 0.9998 0.6667 0.7507; 0.1662 0.9169 0.7507; 0.3324 0.0006 0.0005; 0.5005 0.2501 0.0007; 0.3327 0.1681 0.2494; 0.5031 0.4158 0.2432; 0.3317 0.0013 0.5007; 0.5003 0.2439 0.5019; 0.3327 0.1671 0.7512; 0.4993 0.4164 0.7506; 0.3334 0.4997 0.0034; 0.4989 0.7496 0.9908; 0.3282 0.6670 0.2536; 0.5000 0.9214 0.2518; 0.3297 0.5038 0.4930; 0.4987 0.7519 0.5039; 0.3322 0.6665 0.7485; 0.4993 0.9180 0.7514; 0.6676 0.0000 0.0003; 0.8340 0.2498 0.0001; 0.6687 0.1650 0.2503; 0.8345 0.4154 0.2498; 0.6671 0.9984 0.5003; 0.8345 0.2484 0.5010; 0.6672 0.1666 0.7506; 0.8345 0.4156 0.7507; 0.6672 0.4986 0.9974; 0.8338 0.7499 0.9978; 0.6717 0.6625 0.2511; 0.8341 0.9149 0.2509; 0.6723 0.5016 0.5031; 0.8320 0.7496 0.5002; 0.6664 0.6666 0.7456; 0.8336 0.9168 0.7503", "N": "0.9990 0.9999 0.1909; 0.1651 0.2483 0.1909; 0.0003 0.1664 0.4412; 0.1648 0.4155 0.4438; 0.0000 0.0004 0.6916; 0.1668 0.2496 0.6913; 0.0004 0.1666 0.9413; 0.1669 0.4167 0.9377; 0.9983 0.4994 0.1913; 0.1667 0.7537 0.1908; 0.0014 0.6674 0.4404; 0.1660 0.9186 0.4415; 0.9994 0.5004 0.6903; 0.1656 0.7506 0.6917; 0.0007 0.6662 0.9413; 0.1667 0.9171 0.9412; 0.3335 0.9999 0.1913; 0.5030 0.2474 0.1928; 0.3330 0.1686 0.4407; 0.3330 0.0010 0.6916; 0.4999 0.2499 0.6898; 0.3338 0.1670 0.9418; 0.5004 0.4154 0.9391; 0.3308 0.6721 0.4432; 0.4974 0.9192 0.4402; 0.3353 0.4999 0.6848; 0.4978 0.7523 0.6957; 0.3327 0.6670 0.9392; 0.4998 0.9173 0.9431; 0.6670 0.9979 0.1913; 0.8336 0.2486 0.1909; 0.6668 0.1663 0.4413; 0.8328 0.4131 0.4410; 0.6661 0.0001 0.6912; 0.8337 0.2490 0.6914; 0.6667 0.1664 0.9413; 0.8347 0.4160 0.9406; 0.6698 0.4976 0.1876; 0.8331 0.7501 0.1873; 0.8346 0.9182 0.4413; 0.6665 0.4969 0.6926; 0.8347 0.7508 0.6934; 0.6658 0.6663 0.9405; 0.8332 0.9172 0.9408", "O": "0.5025 0.4107 0.4435; 0.4991 0.7554 0.1851", "C": "0.3361 0.5013 0.1972; 0.6620 0.6661 0.4407"}}, "run_times": ["one phase's search with PET-MAD, and its r²SCAN+rVV10 relaxations in our DFT code, 2 runs (96 atoms): 579 to 1,984 s each on 8 vCPUs (Intel Xeon).", "r²SCAN+rVV10 relaxations and responses to fields and strains, for 1 phase, in our DFT code (96 atoms): 459 s on 16 vCPUs (Intel Xeon).", "the phases relaxed again in r²SCAN, in our DFT code, with steps from PET-MAD (96 atoms): 67 s on 8 vCPUs (Intel Xeon).", "r²SCAN relaxations and responses to fields and strains, for 1 phase, in our DFT code (96 atoms): 282 s on 16 vCPUs (AMD EPYC).", "the phases relaxed again in PBEsol, in our DFT code, with steps from PET-MAD (96 atoms): 79 s on 8 vCPUs (Intel Xeon).", "PBEsol relaxations and responses to fields and strains, for 1 phase, in our DFT code (96 atoms): 594 s on 16 vCPUs (AMD EPYC).", "the phases relaxed again in LDA, in our DFT code, with steps from PET-MAD (96 atoms): 67 s on 8 vCPUs (Intel Xeon).", "LDA relaxations and responses to fields and strains, for 1 phase, in our DFT code (96 atoms): 246 s on 16 vCPUs (AMD EPYC).", "HSE06 relaxations and responses to fields and strains, for 1 phase, in our DFT code (96 atoms): 4,852 s on 16 vCPUs (Intel Xeon)."]}